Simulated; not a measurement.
{"formula": "Na2AcNpO6", "space_group": "P2_1/c", "property": "Mössbauer parameters", "of": {"nucleus": "237Np"}, "method": {"name": "r²SCAN", "program": "dft", "known_error": "In our tests its isomer shifts missed 6 measured ones by 6 mm/s on average, of a range of 92."}, "notes": ["The parameters are for atoms at rest. They are calculated with harder PAW data than usual. Velocities are for the γ ray of 59.54 keV. The coupling is eQVzz, for the ground level's tabulated quadrupole moment Q of +3886 mb (Stone, IAEA, INDC(NDS)-0833, 2021).", "The isomer shift is against NpAl₂, from the density at the nucleus by a straight line that is fitted to the measured shifts of 6 sites. So few sites, of which only one is in a metal, make the known error itself unsure. The one of Np(VI) was missed by 16 mm/s when it was left out of the fit. We haven't compared this nucleus's calculated couplings with measured ones.", "Spin–orbit coupling is left out, which can move the gradients at and beside Np. In our tests it moved some heavy elements' by next to nothing, and Bi's in Bi₂Se₃ by over half.", "The remaining notes are on the crystal's structure and ground state.", "Where empty 5f levels set the gap, that in r²SCAN can be far narrower than a hybrid functional's, and we haven't tested it against measurement.", "With spin–orbit coupling a gap in r²SCAN is usually too narrow, so it needn't be nearer the real one than the gap without."], "structure": {"cell": {"a": 5.83, "b": 6.105, "c": 10.24, "beta": 124.34}, "sites": [["Na", "4e", 0.2332, 0.0379, 0.7338], ["Ac", "2a", 0, 0, 0], ["Np", "2d", 0.5, 0, 0.5], ["O", "4e", 0.1635, 0.1573, 0.4571], ["O", "4e", 0.2684, 0.7235, 0.419], ["O", "4e", 0.3939, 0.079, 0.2796]], "relaxed_in": "r²SCAN", "starting_structure": "a calculated one from the Alexandria database"}, "values": {"sites": {"Np": {"isomer_shift_mm_per_s": -83, "quadrupole_coupling_mm_per_s": 23.81, "Vzz_1e21_V_per_m2": 12.2, "asymmetry": 0.63, "Vzz_axis": "at 42° to its shortest bond (to O)"}}}, "ground_state": {"method": "r²SCAN", "program": "dft", "energy_above_hull_meV_per_atom": 47, "magnetic_order": "none"}, "run_times": {"this_property": ["r²SCAN single point with electric field gradients (20 atoms, 140 k-points, 800 eV cutoff): 43 s on 16 vCPUs (Intel Xeon)."]}}